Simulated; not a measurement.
{"formula": "RbRhF4", "space_group": "I4/mcm", "property": "relaxed structure and formation energy", "method": {"name": "r²SCAN", "program": "dft", "known_error": "On oxides and halides in our tests, it missed measured formation enthalpies by 0.07 eV per atom and volumes by 1% on average. Its competing phases and elements may have used any of our builds. Put on one zero, their energies agreed within 0.13 meV per atom in nine of ten, but about one magnetic run in fifty ended in another state."}, "notes": ["A learned potential took the relaxation's first steps, and DFT finished it. No distortion of lower symmetry was looked for, except any that an order of spins or orbitals brings, so the crystal may be unstable against one.", "The hull is built from a list of measured and predicted phases of these elements, in the same method. Most of those were relaxed by a learned potential and then loosely by DFT, which in a few left the potential's cell as it was.", "In our tests the cohesive energies of 22 transition metals missed by 0.4 eV per atom on average, and a compound carries its elements' errors in proportion.", "A label such as F1 counts that element's sites, in the structure's order.", "The formation energy is relative to bcc Rb, fcc Rh and F₂ molecules."], "caution": "Some of these results are doubtful; see the notes after them.", "values": {"formation_energy_eV_per_atom": -2.258, "energy_above_hull_meV_per_atom": 14, "cohesive_energy_eV_per_atom": 3.87, "band_gap_eV": 1.04, "gap_is_direct": true, "least_direct_gap_eV": 1.04, "density_g_per_cm3": 4.72, "volume_Å3_per_atom": 15.51, "magnetic_order": "none", "dimensions_of_bonding": 3, "is_polar": false, "nearest_neighbours_Å": {"Rh–F": 1.97, "Rb–F": 2.97}, "neighbours": {"Rb": "12 F (8 at 2.97 and 4 at 3.51 Å) [4 more F at 4.13 Å]", "Rh": "6 F (2 at 1.97 and 4 at 1.99 Å) [RhF₆ octahedron]", "F1": "1 Rh at 1.97 Å and 4 Rb at 2.97 Å", "F2": "2 Rh at 1.99 Å (143° apart) and 2 Rb at 3.51 Å"}, "shortest_distances_of_other_pairs_Å": {"Rb–Rb": 3.77, "Rh–Rh": 3.77}, "lowest_mixture_of_other_formulas": [{"formula": "Rb2RhF5", "space_group": "P2_12_12_1", "share_of_atoms": 0.667, "formation_energy_eV_per_atom": -2.502, "structure_is_by_analogy": true}, {"formula": "RhF3", "space_group": "R-3c", "share_of_atoms": 0.333, "formation_energy_eV_per_atom": -1.811, "structure_is_from": "the Materials Project"}], "energy_above_that_mixture_meV_per_atom": 14}, "structure": {"cell": {"a": 5.333, "c": 13.088}, "sites": [["Rb", "4b", 0, 0.5, 0.25], ["Rh", "4c", 0, 0, 0], ["F", "8f", 0, 0, 0.1502], ["F", "8h", 0.1667, 0.6667, 0]], "relaxed_in": "r²SCAN", "before_relaxation": {"source": "a calculated one, made by putting other elements into a structure from the Materials Project or the Crystallography Open Database and relaxing it with the learned potential PET-OMat", "space_group": "I4/mcm", "cell": {"a": 5.402, "c": 13.368}, "sites": [["Rb", "4b", 0, 0.5, 0.25], ["Rh", "4c", 0, 0, 0], ["F", "8f", 0, 0, 0.1488], ["F", "8h", 0.1671, 0.6671, 0]]}}, "notes_on_the_results": {"notes": ["Through its 6 F, Rh shares corners with 4 Rh (Rh–F–Rh 143°). That count leaves out Rb.", "Another structure of this formula, one from Alexandria in space group C2/c, lies 13 meV per atom below the crystal. That structure has a formation energy of −2.271 eV per atom and 15.0 Å³ per atom, and is listed with 12 atoms in its primitive cell. On its own mesh of k-points, that structure's gap is 1.3 eV in r²SCAN.", "No moments survive from a start with parallel spins.", "The band gap is direct, at Γ. The conduction bands are as low at the zone-boundary point k = (0, 0, 1), to within 0.01 eV. Here k is in the reciprocal axes of the conventional cell.", "In our tests on compounds of Rh, Ir, Pd, Pt or Au with oxygen or a halogen, so narrow a gap in r²SCAN was typically 45 to 65% narrower than HSE06's, which may itself be too wide."]}, "run_times": {"relaxation_and_ground_state": ["r²SCAN single point, 2 runs (12 atoms): 13 s (75 k-points, spin-polarised) and 13 s (200 k-points) on 4 vCPUs (Intel Xeon).", "r²SCAN relaxation (12 atoms, 75 k-points, 4 steps): 12 s on 4 vCPUs (Intel Xeon).", "r²SCAN single point with band energies, 2 runs (12 atoms, 75 k-points): 10 s (bands at 17 k-points) and 11 s (bands at 38 k-points) on 4 vCPUs (Intel Xeon).", "Together these used 3.9 vCPU-minutes."]}}